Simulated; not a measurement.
{"material": "Ti₃Pd₅ on c-BN(001)", "family": "contacts to nitride semiconductors", "design": {"semiconductor": "c-BN", "face": "(001)", "contact": "Ti3Pd5"}, "name": "Ti₃Pd₅ on c-BN(001)", "semiconductor": "c-BN", "semiconductor_face": "(001)", "contact": "Ti3Pd5", "contact_structure": "relaxed from COD 1522190", "contact_space_group": "P4/mmm", "spin": "none, so any magnetic order is left out", "terminating_element": null, "segregated_element": null, "method": "Periodic cells of alternating semiconductor and contact, each with two interfaces and its own orientation of the contact, which takes the strain. The learned potential PET-MAD chose each cell's endings and arrangement. Our DFT code then relaxed all but the semiconductor's middle in r²SCAN (with that build's own PAW datasets, at 510 eV). That build's own runs of the bulk crystals set its energies and levels against tables of the crystals' lattices, energies of formation and HSE06 band edges. Those tables and the comparison with measurements were made beforehand, with older builds of our DFT code. A barrier joins r²SCAN's Fermi level to the bulk's HSE06 band edges through the electrostatic potential in that middle, with spin–orbit coupling in the valence edge. It and the interface energy are means of the cell's two interfaces. The interface energy is against the bulk semiconductor and the strained contact, whose strain energy is the learned potential's, at the chemical potentials given, which are in the middle of any range that is left free, and against the pure element for any added atoms. That with no reservoir has each cell at the potentials that favour it least, of those that the two crystals allow. A relaxation has settled once its forces are under 0.12 eV/Å and the next step promises under 0.03 eV, or once they are under 0.35 eV/Å and two steps have gained under 0.03 eV.", "check_against_measurements": {"summary": "This method failed its comparison with measurements on such contacts. Against published electron barriers of 13 contacts on GaN and AlN, it was 1.16 eV off (root mean square), though studies of n-type and p-type layers differ by more than that among themselves. Within one study, the difference between two contacts was 1.00 eV off, which is worse than the 0.42 eV of predicting none. AlGaN₂, BN, most compounds and interface energies are unchecked. That comparison came before the search was made to favour stoichiometric faces, and a rerun of most of its cases was still worse than predicting none. The calculated gaps of GaN and AlN are 3.15 and 5.61 eV, against a measured 3.43 (Liu et al., MRS Proceedings) and 6.02 (Physical Review B 82, 075208, 2010). So these values are this method's, and aren't known to be a real contact's.", "properties": {}}, "notes": ["with one cell, the barrier is that of the arrangement found, and another search could give a different one", "every interface is clean and at 0 K; the search lets the outer 3 to 4 Å of each crystal mix, which for a reactive metal can take up most or all of the contact, as that may be only 11 Å thick", "the search is short and can miss the lowest arrangement, and the barriers have no image lowering or band bending", "the k-mesh is shifted to leave out the zone's centre, so states at a band's very edge aren't sampled; a negative barrier means that the Fermi level lies in the band, and its size is rough", "VASP supplied the band edges' small steps from the k-mesh to the true extrema, and the spin–orbit shift", "in choosing the cells, any more or less N than a stoichiometric face has was priced at whichever end of the semiconductor's range of chemical potentials favours it least"], "electron_barrier_eV": 3.2, "hole_barrier_eV": 2.58, "hse06_band_gap_eV": 5.78, "interface_energy_J_per_m2": null, "interface_energy_with_no_reservoir_J_per_m2": null, "values_are": "means over the cells", "cells_without_a_result": 0, "barrier_standard_error_eV": 0.27, "barrier_standard_error_is": "from the 0.27 eV by which such a contact's cells usually scatter", "chemical_potentials_against_the_elements_eV": {"B": -1.32, "N": -1.32, "Ti": -0.86, "Pd": -0.51}, "cells": [{"contact_face": "(001)", "contact_strains_percent": [-1.3, -1.3], "area_angstrom2": 52.2, "formula": "B82N83Pd26Ti20", "electron_barrier_eV": 3.2, "hole_barrier_eV": 2.58, "interface_energy_J_per_m2": null, "rough_electron_barriers_at_the_semiconductors_upper_and_lower_faces_from_the_field_in_its_middle_eV": [3.46, 2.94], "k_mesh": [4, 4, 1], "largest_force_eV_per_angstrom": 0.31, "relaxation_settled": true, "thickest_mixed_layer_angstrom": 0.0, "contact_atoms": 46, "contact_atoms_over_3.6_angstrom_from_the_semiconductors": 25, "structure_from_the_learned_potential": {"lattice_angstrom": [[5.11, 5.11, 0.0], [-5.11, 5.11, 0.0], [-1.142, 0.805, 32.798]], "species": ["Pd", "Pd", "Pd", "Pd", "Pd", "Pd", "Pd", "Pd", "Pd", "Pd", "Ti", "Ti", "Ti", "Ti", "Ti", "N", "B", "N", "N", "N", "N", "N", "B", "B", "B", "B", "B", "B", "B", "B", "N", "N", "N", "N", "N", "N", "N", "N", "B", "B", "B", "B", "B", "B", "B", "B", "N", "N", "N", "N", "N", "N", "N", "N", "B", "B", "B", "B", "B", "B", "B", "B", "N", "N", "N", "N", "N", "N", "N", "N", "B", "B", "B", "B", "B", "B", "B", "B", "N", "N", "N", "N", "N", "N", "N", "N", "B", "B", "B", "B", "B", "B", "B", "B", "N", "N", "N", "N", "N", "N", "N", "N", "B", "B", "B", "B", "B", "B", "B", "B", "N", "N", "N", "N", "N", "N", "N", "N", "B", "B", "B", "B", "B", "B", "B", "B", "N", "N", "N", "N", "N", "N", "N", "N", "B", "B", "B", "B", "B", "B", "B", "B", "N", "N", "N", "N", "N", "N", "N", "N", "B", "B", "B", "B", "B", "B", "B", "B", "N", "N", "N", "N", "N", "N", "N", "N", "B", "B", "B", "B", "B", "B", "B", "B", "N", "N", "N", "N", "N", "B", "Pd", "Ti", "Ti", "Ti", "Ti", "Ti", "Pd", "Pd", "Pd", "Pd", "Pd", "Ti", "Ti", "Ti", "Ti", "Ti", "Pd", "Pd", "Pd", "Pd", "Pd", "Pd", "Pd", "Pd", "Pd", "Pd", "Ti", "Ti", "Ti", "Ti", "Ti"], "cartesian_positions_angstrom": [[0.248, 1.008, -14.524], [2.369, 7.238, -14.437], [-1.003, 8.169, -14.371], [1.342, 4.13, -14.349], [-1.801, 5.148, -14.327], [0.34, 6.298, -12.858], [-0.644, 3.001, -12.804], [-3.97, 4.09, -12.824], [3.428, 5.245, -12.756], [1.983, 1.916, -12.622], [-1.786, 4.972, -11.514], [-0.932, 8.14, -11.453], [2.45, 7.292, -11.334], [1.247, 4.331, -11.321], [0.14, 0.892, -10.979], [1.375, 6.169, -10.342], [-2.888, 7.132, -10.319], [-1.483, 6.467, -10.266], [-2.534, 3.788, -10.003], [-0.038, 9.073, -9.958], [0.002, 3.809, -9.941], [2.495, 3.558, -9.88], [-3.835, 3.86, -9.155], [-1.262, 3.802, -9.121], [3.825, 3.836, -9.055], [1.223, 3.806, -8.99], [1.308, 6.337, -8.956], [1.026, 1.34, -8.967], [-0.922, 1.281, -8.956], [-1.305, 6.391, -8.865], [1.282, 7.644, -8.182], [-3.814, 5.113, -8.15], [-1.269, 5.107, -8.128], [3.812, 5.108, -8.141], [-1.26, 2.549, -8.133], [1.274, 5.1, -8.099], [-1.257, 7.661, -8.093], [1.231, 2.574, -8.045], [-2.539, 2.542, -7.235], [-2.57, 5.112, -7.219], [0.023, 7.661, -7.2], [-5.098, 5.094, -7.223], [2.563, 5.114, -7.202], [-0.003, 5.106, -7.18], [2.54, 2.558, -7.174], [-0.012, 2.566, -7.165], [-2.557, 3.826, -6.337], [0.006, 8.935, -6.32], [2.553, 6.39, -6.322], [-2.557, 6.381, -6.306], [2.557, 3.836, -6.302], [-0.01, 1.269, -6.31], [0.002, 6.388, -6.309], [-0.008, 3.837, -6.292], [-3.828, 3.832, -5.412], [-1.285, 3.833, -5.399], [-1.277, 8.942, -5.411], [3.827, 6.384, -5.404], [1.27, 1.27, -5.405], [1.283, 6.392, -5.403], [1.279, 3.837, -5.395], [-1.279, 6.382, -5.398], [-1.28, 2.552, -4.507], [-3.837, 5.108, -4.514], [-1.276, 7.666, -4.514], [3.829, 5.102, -4.511], [1.276, 2.55, -4.51], [-1.282, 5.108, -4.508], [1.286, 7.669, -4.511], [1.275, 5.112, -4.509], [5.11, 5.11, -3.605], [-0.004, 2.552, -3.603], [-2.551, 2.553, -3.604], [-2.558, 5.11, -3.611], [2.557, 2.556, -3.603], [2.552, 5.112, -3.605], [-0.005, 5.111, -3.607], [0.006, 7.669, -3.606], [-0.0, 1.278, -2.71], [-0.0, 3.832, -2.71], [-2.555, 3.832, -2.71], [-2.555, 6.387, -2.71], [2.555, 3.832, -2.71], [2.555, 6.387, -2.71], [-0.0, 6.387, -2.71], [-0.0, 8.942, -2.71], [-3.832, 3.832, -1.807], [1.278, 1.278, -1.807], [3.832, 6.387, -1.807], [-1.278, 3.832, -1.807], [-1.278, 6.387, -1.807], [3.832, 3.832, -1.807], [1.278, 3.832, -1.807], [1.278, 6.387, -1.807], [-3.832, 5.11, -0.903], [1.278, 2.555, -0.903], [-1.278, 2.555, -0.903], [-1.278, 5.11, -0.903], [-1.278, 7.665, -0.903], [3.832, 5.11, -0.903], [1.278, 5.11, -0.903], [1.278, 7.665, -0.903], [-2.555, 2.555, 0.0], [-2.555, 5.11, 0.0], [5.11, 5.11, 0.0], [0.0, 2.555, 0.0], [0.0, 5.11, 0.0], [-0.0, 7.665, 0.0], [2.555, 2.555, 0.0], [2.555, 5.11, 0.0], [-2.555, 3.832, 0.903], [-2.555, 6.387, 0.903], [-0.0, 1.278, 0.903], [0.0, 3.832, 0.903], [0.0, 6.387, 0.903], [0.0, 8.942, 0.903], [2.555, 3.832, 0.903], [2.555, 6.387, 0.903], [3.832, 6.387, 1.807], [-1.278, 3.832, 1.807], [-3.832, 3.832, 1.807], [1.278, 1.278, 1.807], [1.278, 3.832, 1.807], [1.278, 6.387, 1.807], [-1.278, 6.387, 1.807], [3.832, 3.832, 1.807], [-1.278, 2.555, 2.71], [-1.278, 5.11, 2.71], [-3.832, 5.11, 2.71], [1.278, 2.555, 2.71], [1.278, 5.11, 2.71], [1.278, 7.665, 2.71], [-1.278, 7.665, 2.71], [3.832, 5.11, 2.71], [5.109, 5.124, 3.608], [0.002, 2.555, 3.612], [2.554, 7.666, 3.606], [-2.553, 5.11, 3.608], [2.556, 2.55, 3.607], [2.556, 5.115, 3.612], [0.003, 5.114, 3.614], [-0.001, 7.653, 3.61], [0.006, 3.833, 4.505], [-0.008, 8.947, 4.491], [-2.554, 3.828, 4.504], [2.553, 3.831, 4.511], [-2.551, 6.388, 4.515], [2.553, 6.391, 4.522], [0.005, 6.381, 4.535], [-0.004, 1.286, 4.533], [1.26, 8.94, 5.375], [-1.26, 3.819, 5.383], [3.838, 3.833, 5.382], [1.274, 3.828, 5.403], [-1.289, 6.384, 5.42], [-3.812, 6.39, 5.424], [3.808, 6.399, 5.434], [1.298, 6.389, 5.443], [-3.85, 5.106, 6.301], [-1.294, 5.093, 6.304], [-1.27, 7.679, 6.299], [1.273, 7.691, 6.317], [-1.266, 2.575, 6.314], [3.804, 5.094, 6.322], [1.307, 2.565, 6.339], [1.28, 5.079, 6.352], [-2.567, 4.758, 7.12], [-2.554, 2.922, 7.189], [2.593, 2.825, 7.199], [5.066, 5.103, 7.204], [-0.005, 7.668, 7.222], [2.552, 4.793, 7.234], [-0.03, 5.073, 7.226], [0.036, 2.549, 7.243], [0.027, 1.25, 8.086], [-0.056, 6.368, 8.102], [-0.035, 3.776, 8.138], [-0.042, 8.928, 8.151], [2.538, 7.268, 8.496], [2.451, 5.844, 8.817], [-2.036, 6.478, 8.986], [-3.91, 5.136, 9.179], [3.233, 3.887, 9.249], [-0.892, 2.173, 9.548], [0.199, 4.974, 9.577], [0.907, 7.564, 9.593], [-2.102, 4.232, 11.069], [2.379, 5.689, 11.132], [1.352, 2.871, 11.155], [-0.008, 9.985, 11.338], [-0.967, 7.049, 11.386], [0.141, 4.902, 12.615], [-0.939, 1.908, 12.689], [1.169, 7.988, 12.738], [-3.008, 5.976, 12.752], [3.217, 3.857, 12.877], [0.126, 10.071, 14.082], [-0.862, 6.894, 14.094], [-1.889, 3.998, 13.96], [2.112, 5.912, 13.973], [1.101, 2.88, 14.023], [-2.943, 5.962, 15.693], [1.199, 8.009, 15.622], [0.138, 4.9, 15.696], [-1.0, 1.895, 15.581], [3.189, 3.878, 15.665], [0.106, 10.016, 16.998], [-0.881, 6.981, 17.076], [-1.898, 3.935, 17.008], [2.152, 5.938, 16.97], [1.109, 2.845, 16.974]]}, "structure_relaxed_in_r2scan": {"lattice_angstrom": [[5.11, 5.11, 0.0], [-5.11, 5.11, 0.0], [-1.145, 0.81, 32.728]], "species": ["Pd", "Pd", "Pd", "Pd", "Pd", "Pd", "Pd", "Pd", "Pd", "Pd", "Ti", "Ti", "Ti", "Ti", "Ti", "N", "B", "N", "N", "N", "N", "N", "B", "B", "B", "B", "B", "B", "B", "B", "N", "N", "N", "N", "N", "N", "N", "N", "B", "B", "B", "B", "B", "B", "B", "B", "N", "N", "N", "N", "N", "N", "N", "N", "B", "B", "B", "B", "B", "B", "B", "B", "N", "N", "N", "N", "N", "N", "N", "N", "B", "B", "B", "B", "B", "B", "B", "B", "N", "N", "N", "N", "N", "N", "N", "N", "B", "B", "B", "B", "B", "B", "B", "B", "N", "N", "N", "N", "N", "N", "N", "N", "B", "B", "B", "B", "B", "B", "B", "B", "N", "N", "N", "N", "N", "N", "N", "N", "B", "B", "B", "B", "B", "B", "B", "B", "N", "N", "N", "N", "N", "N", "N", "N", "B", "B", "B", "B", "B", "B", "B", "B", "N", "N", "N", "N", "N", "N", "N", "N", "B", "B", "B", "B", "B", "B", "B", "B", "N", "N", "N", "N", "N", "N", "N", "N", "B", "B", "B", "B", "B", "B", "B", "B", "N", "N", "N", "N", "N", "B", "Pd", "Ti", "Ti", "Ti", "Ti", "Ti", "Pd", "Pd", "Pd", "Pd", "Pd", "Ti", "Ti", "Ti", "Ti", "Ti", "Pd", "Pd", "Pd", "Pd", "Pd", "Pd", "Pd", "Pd", "Pd", "Pd", "Ti", "Ti", "Ti", "Ti", "Ti"], "cartesian_positions_angstrom": [[0.297, 0.998, -14.472], [2.422, 7.184, -14.382], [-1.025, 8.092, -14.293], [1.41, 4.097, -14.271], [-1.727, 5.195, -14.275], [0.416, 6.292, -12.799], [-0.64, 3.058, -12.811], [-3.925, 4.016, -12.862], [3.496, 5.21, -12.701], [1.942, 1.854, -12.526], [-1.797, 4.982, -11.498], [-0.927, 8.118, -11.493], [2.622, 7.178, -11.219], [1.294, 4.296, -11.315], [0.132, 0.805, -10.932], [1.365, 6.164, -10.364], [-2.831, 7.102, -10.304], [-1.407, 6.486, -10.294], [-2.515, 3.791, -10.005], [-0.021, 9.07, -9.985], [0.017, 3.828, -9.941], [2.515, 3.534, -9.876], [-3.825, 3.84, -9.169], [-1.252, 3.809, -9.119], [3.842, 3.832, -9.074], [1.246, 3.794, -9.0], [1.321, 6.339, -8.975], [1.09, 1.338, -8.965], [-0.982, 1.302, -9.012], [-1.297, 6.409, -8.894], [1.271, 7.638, -8.183], [-3.823, 5.109, -8.16], [-1.264, 5.127, -8.142], [3.824, 5.11, -8.163], [-1.252, 2.553, -8.134], [1.285, 5.102, -8.117], [-1.256, 7.669, -8.096], [1.24, 2.564, -8.047], [-2.538, 2.542, -7.255], [-2.567, 5.107, -7.248], [0.014, 7.658, -7.214], [-5.105, 5.091, -7.242], [2.576, 5.111, -7.23], [0.005, 5.108, -7.203], [2.548, 2.56, -7.194], [-0.012, 2.567, -7.181], [-2.561, 3.831, -6.348], [0.008, 8.935, -6.329], [2.556, 6.381, -6.334], [-2.56, 6.379, -6.323], [2.566, 3.836, -6.312], [-0.005, 1.266, -6.316], [0.005, 6.384, -6.314], [-0.011, 3.842, -6.299], [-3.828, 3.822, -5.428], [-1.29, 3.834, -5.419], [-1.269, 8.943, -5.413], [3.831, 6.383, -5.422], [1.274, 1.265, -5.415], [1.286, 6.386, -5.419], [1.28, 3.836, -5.41], [-1.283, 6.387, -5.417], [-1.276, 2.554, -4.522], [-3.827, 5.097, -4.521], [-1.275, 7.662, -4.521], [3.836, 5.111, -4.516], [1.278, 2.55, -4.52], [-1.279, 5.11, -4.522], [1.283, 7.661, -4.52], [1.282, 5.11, -4.514], [5.115, 5.108, -3.612], [0.001, 2.555, -3.611], [-2.55, 2.554, -3.613], [-2.551, 5.11, -3.612], [2.558, 2.555, -3.612], [2.56, 5.11, -3.608], [-0.001, 5.111, -3.611], [0.003, 7.666, -3.614], [0.0, 1.278, -2.71], [0.0, 3.832, -2.71], [-2.555, 3.832, -2.71], [-2.555, 6.387, -2.71], [2.555, 3.832, -2.71], [2.555, 6.387, -2.71], [0.0, 6.387, -2.71], [0.0, 8.942, -2.71], [-3.832, 3.832, -1.807], [1.278, 1.278, -1.807], [3.832, 6.387, -1.807], [-1.278, 3.832, -1.807], [-1.278, 6.387, -1.807], [3.832, 3.832, -1.807], [1.278, 3.832, -1.807], [1.278, 6.387, -1.807], [-3.832, 5.11, -0.903], [1.278, 2.555, -0.903], [-1.278, 2.555, -0.903], [-1.278, 5.11, -0.903], [-1.278, 7.665, -0.903], [3.832, 5.11, -0.903], [1.278, 5.11, -0.903], [1.278, 7.665, -0.903], [-2.555, 2.555, 0.0], [-2.555, 5.11, 0.0], [5.11, 5.11, 0.0], [0.0, 2.555, 0.0], [0.0, 5.11, 0.0], [0.0, 7.665, 0.0], [2.555, 2.555, 0.0], [2.555, 5.11, 0.0], [-2.555, 3.832, 0.903], [-2.555, 6.387, 0.903], [0.0, 1.278, 0.903], [0.0, 3.832, 0.903], [0.0, 6.387, 0.903], [0.0, 8.942, 0.903], [2.555, 3.832, 0.903], [2.555, 6.387, 0.903], [3.832, 6.387, 1.807], [-1.278, 3.832, 1.807], [-3.832, 3.832, 1.807], [1.278, 1.278, 1.807], [1.278, 3.832, 1.807], [1.278, 6.387, 1.807], [-1.278, 6.387, 1.807], [3.832, 3.832, 1.807], [-1.278, 2.555, 2.71], [-1.278, 5.11, 2.71], [-3.832, 5.11, 2.71], [1.278, 2.555, 2.71], [1.278, 5.11, 2.71], [1.278, 7.665, 2.71], [-1.278, 7.665, 2.71], [3.832, 5.11, 2.71], [5.108, 5.109, 3.61], [0.002, 2.554, 3.614], [2.551, 7.661, 3.617], [-2.556, 5.119, 3.612], [2.555, 2.558, 3.613], [2.554, 5.115, 3.616], [0.005, 5.113, 3.614], [0.0, 7.666, 3.611], [0.005, 3.834, 4.504], [-0.009, 8.944, 4.502], [-2.56, 3.834, 4.502], [2.552, 3.837, 4.512], [-2.564, 6.392, 4.519], [2.547, 6.388, 4.532], [0.003, 6.388, 4.522], [-0.002, 1.279, 4.521], [1.255, 8.937, 5.398], [-1.261, 3.827, 5.39], [3.835, 3.828, 5.399], [1.273, 3.829, 5.412], [-1.287, 6.388, 5.423], [-3.828, 6.39, 5.439], [3.811, 6.398, 5.438], [1.287, 6.389, 5.454], [-3.842, 5.104, 6.301], [-1.276, 5.093, 6.302], [-1.275, 7.668, 6.304], [1.268, 7.685, 6.332], [-1.267, 2.583, 6.313], [3.803, 5.102, 6.323], [1.302, 2.566, 6.339], [1.274, 5.085, 6.356], [-2.549, 4.835, 7.124], [-2.554, 2.897, 7.194], [2.589, 2.757, 7.191], [5.054, 5.096, 7.201], [-0.015, 7.66, 7.227], [2.546, 4.84, 7.227], [-0.024, 5.06, 7.245], [0.034, 2.551, 7.243], [0.021, 1.24, 8.079], [-0.046, 6.359, 8.104], [-0.021, 3.774, 8.17], [-0.071, 8.913, 8.146], [2.576, 7.319, 8.531], [2.423, 5.893, 8.834], [-2.011, 6.483, 9.013], [-3.882, 5.071, 9.122], [3.173, 3.889, 9.202], [-0.801, 2.252, 9.498], [0.204, 5.04, 9.613], [0.918, 7.575, 9.611], [-2.105, 4.234, 11.1], [2.521, 5.737, 11.094], [1.371, 2.778, 11.159], [0.09, 9.98, 11.301], [-0.958, 7.048, 11.384], [0.178, 4.889, 12.601], [-0.882, 1.894, 12.676], [1.198, 7.956, 12.719], [-2.96, 5.937, 12.801], [3.261, 3.863, 12.832], [0.153, 10.038, 14.05], [-0.839, 6.927, 14.085], [-1.825, 3.943, 13.93], [2.155, 5.888, 13.918], [1.166, 2.87, 14.035], [-2.919, 5.895, 15.676], [1.268, 7.985, 15.599], [0.161, 4.928, 15.688], [-0.965, 1.86, 15.55], [3.252, 3.871, 15.668], [0.149, 9.992, 17.041], [-0.835, 6.972, 17.089], [-1.856, 3.922, 17.032], [2.202, 5.914, 16.97], [1.138, 2.834, 16.9]]}}], "notes_on_the_results": {"why_null": "Values of interface_energy_J_per_m2 and interface_energy_with_no_reservoir_J_per_m2 that aren't known to be sound are left out.", "notes": ["the search could add or remove atoms at the chemical potentials given, as if from a reservoir"]}, "run_times": ["structure search with the learned potential PET-MAD (211 atoms): 1,408 s on 16 vCPUs (AMD EPYC).", "r²SCAN relaxation of a contact's cell in our DFT code (211 atoms): 325 s on 16 vCPUs (Intel Xeon).", "r²SCAN single point of a contact's cell in our DFT code (211 atoms): 282 s on 16 vCPUs (Intel Xeon).", "r²SCAN single point of the bulk semiconductor in our DFT code (2 atoms): 2 s on 16 vCPUs (AMD EPYC).", "r²SCAN single points of the bulk references in our DFT code, 5 runs (1 to 12 atoms): 3 to 9 s each on 8 vCPUs (AMD EPYC, Intel Xeon).", "r²SCAN single points of the bulk references in our DFT code (2 atoms): 7 s on 16 vCPUs (AMD EPYC)."]}